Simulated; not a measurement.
{"material": "amorphous Ca₀.₆Ga₀.₄O₁.₂ on monolayer MoS₂", "family": "amorphous insulators on monolayer channels", "design": {"channel": "MoS2", "host": "Ca", "guest": "Ga", "share": 0.4, "nitrogen": 0}, "what": "one cell of amorphous Ca₀.₆Ga₀.₄O₁.₂", "formula": "Ca33Ga22O66", "method": "Quenched from the melt with the learned potential PET-MAD, which also gave the vibrations, and relaxed with its cell in r²SCAN (our DFT code). The gap with vibrations is from one snapshot, so its difference from the gap at rest is noisy. A gap is at Γ. It passes over one filled level for every 20 anions, and up to as many empty ones that are spread over fewer than ten atoms. The optical permittivity is from r²SCAN in VASP.", "check_against_measurements": {"summary": "This method failed its check, against 20 barriers for holes by photoemission on MoS₂ and WS₂ of one or more layers. A change of insulator was 1.31 eV off (root mean square), where 0.5 was allowed and predicting no change gives 1.28. The values were 1.0 eV off, and the worst, one each of TiO₂ and ZnO, 2.5 eV. Three changes of channel on silica were 0.95 eV off, against 0.57. Six conduction edges by internal photoemission were from 0.4 eV too low to 1.4 eV too high. These figures are from before hydrogen was tethered to the anions in the melt. The channel's gap, which the barrier for electrons subtracts, is unchecked, as are the density, the permittivity and the bonds.", "properties": {}}, "caveats": ["By our own rule, a cell is partly crystallised if its cations' strongest Bragg peak is over half a perfect crystal's. Glassy ones have 0.15 to 0.4 of it, and some lie between.", "The hybrid's gaps of these glasses can miss those of real films by about 2 eV either way. Silica's is 9.9 eV against a measured 8.9 (Afanas'ev and Stesmans, 2000)."], "quench_ps": 14.1, "partly_crystallised": false, "density_g_cm3": 3.789, "optical_permittivity_zz": 3.306, "gap_ev": {"r2scan": 3.248, "hse06": 4.245, "dielectric_dependent_pbe0": 5.454, "dielectric_dependent_pbe0_with_vibrations": 5.237}, "cations": {"Ca": {"anions_around": 5.636, "median_bond_angstrom": 2.368}, "Ga": {"anions_around": 4.182, "median_bond_angstrom": 1.871}}, "largest_force_left_ev_angstrom": 0.037, "structure_from_learned_potential": {"lattice_angstrom": [[11.998, 0.0, 0.0], [0.0, 11.998, 0.0], [0.0, 0.0, 11.998]], "sites_fractional": [["O", 0.3063, 0.69, 0.4022], ["Ga", 0.1897, 0.6828, 0.9853], ["O", 0.0665, 0.5974, 0.9543], ["Ga", 0.5275, 0.9092, 0.9165], ["Ga", 0.1678, 0.7051, 0.4684], ["Ca", 0.8894, 0.5258, 0.8311], ["Ca", 0.8883, 0.1043, 0.3525], ["O", 0.9812, 0.6289, 0.7051], ["O", 0.852, 0.839, 0.6634], ["O", 0.2505, 0.327, 0.1669], ["Ca", 0.5857, 0.1442, 0.147], ["Ca", 0.2672, 0.9681, 0.9525], ["Ga", 0.4481, 0.6665, 0.3487], ["Ga", 0.0112, 0.8572, 0.0114], ["O", 0.2916, 0.9691, 0.3346], ["O", 0.6869, 0.9327, 0.5029], ["Ca", 0.8295, 0.3696, 0.2033], ["O", 0.2266, 0.8518, 0.7954], ["Ca", 0.3894, 0.6195, 0.5812], ["Ga", 0.7975, 0.3185, 0.4685], ["O", 0.7841, 0.6021, 0.9625], ["Ca", 0.2679, 0.9544, 0.6466], ["Ca", 0.4446, 0.681, 0.092], ["Ga", 0.8515, 0.6823, 0.6496], ["Ca", 0.2138, 0.7738, 0.2335], ["O", 0.945, 0.8396, 0.8778], ["Ca", 0.0543, 0.8066, 0.7309], ["Ga", 0.1853, 0.1998, 0.5115], ["O", 0.9229, 0.9265, 0.4466], ["O", 0.5159, 0.4962, 0.6907], ["Ga", 0.1971, 0.4491, 0.5384], ["O", 0.7439, 0.5975, 0.7112], ["Ca", 0.9838, 0.2694, 0.9741], ["O", 0.4577, 0.5538, 0.2428], ["O", 0.5312, 0.2968, 0.546], ["O", 0.4369, 0.2236, 0.0671], ["O", 0.0703, 0.7054, 0.3506], ["Ca", 0.3505, 0.1472, 0.2569], ["O", 0.6897, 0.4117, 0.3988], ["O", 0.0854, 0.0831, 0.4607], ["O", 0.1606, 0.8271, 0.036], ["O", 0.0855, 0.9283, 0.2626], ["Ca", 0.395, 0.4651, 0.8534], ["Ca", 0.9692, 0.5526, 0.401], ["Ca", 0.3199, 0.4182, 0.3236], ["Ca", 0.9298, 0.5917, 0.0956], ["O", 0.5256, 0.5503, 0.9718], ["Ga", 0.3484, 0.7644, 0.8215], ["O", 0.6325, 0.0971, 0.6658], ["O", 0.5153, 0.0356, 0.2891], ["O", 0.435, 0.9521, 0.5316], ["O", 0.1588, 0.855, 0.5187], ["Ca", 0.2296, 0.2654, 0.7679], ["O", 0.5476, 0.6307, 0.4579], ["Ca", 0.6707, 0.5748, 0.2926], ["Ca", 0.876, 0.9939, 0.7941], ["Ga", 0.156, 0.9561, 0.399], ["O", 0.9949, 0.153, 0.2091], ["O", 0.9221, 0.7791, 0.1063], ["O", 0.6415, 0.71, 0.1252], ["O", 0.5548, 0.9906, 0.0418], ["O", 0.8012, 0.9798, 0.2245], ["O", 0.3529, 0.4425, 0.5022], ["Ca", 0.5931, 0.6438, 0.807], ["Ca", 0.4536, 0.1314, 0.6059], ["O", 0.9926, 0.4, 0.1116], ["O", 0.2683, 0.1381, 0.6218], ["O", 0.7063, 0.1886, 0.4272], ["O", 0.2821, 0.6308, 0.8687], ["O", 0.4377, 0.2761, 0.7455], ["O", 0.868, 0.1139, 0.5727], ["Ga", 0.9864, 0.012, 0.5616], ["O", 0.7858, 0.0071, 0.969], ["O", 0.2804, 0.4386, 0.6992], ["O", 0.4972, 0.288, 0.2811], ["Ca", 0.1345, 0.5312, 0.775], ["Ca", 0.6569, 0.5187, 0.5632], ["O", 0.4067, 0.8148, 0.9584], ["O", 0.4665, 0.8068, 0.2848], ["Ca", 0.7752, 0.8021, 0.975], ["O", 0.0157, 0.3804, 0.8228], ["O", 0.799, 0.1985, 0.0853], ["O", 0.6317, 0.2325, 0.9006], ["O", 0.855, 0.5593, 0.2621], ["Ga", 0.2834, 0.2382, 0.035], ["Ca", 0.4911, 0.4003, 0.1251], ["Ca", 0.6159, 0.8942, 0.1997], ["O", 0.2566, 0.6316, 0.1145], ["Ga", 0.8097, 0.8461, 0.514], ["Ca", 0.6408, 0.2812, 0.7206], ["Ca", 0.167, 0.4628, 0.0665], ["Ca", 0.9296, 0.8198, 0.2848], ["O", 0.4498, 0.739, 0.7124], ["O", 0.1804, 0.6048, 0.5838], ["O", 0.0454, 0.9946, 0.696], ["Ga", 0.7543, 0.1591, 0.9367], ["Ca", 0.0865, 0.3065, 0.2821], ["O", 0.2673, 0.1471, 0.9059], ["O", 0.2444, 0.239, 0.3803], ["Ca", 0.9462, 0.2716, 0.6858], ["O", 0.4497, 0.9852, 0.8014], ["O", 0.1385, 0.4606, 0.3929], ["Ga", 0.6622, 0.5731, 0.0477], ["Ga", 0.5817, 0.2963, 0.4027], ["O", 0.6703, 0.4528, 0.1409], ["Ca", 0.4642, 0.1542, 0.8901], ["Ga", 0.7173, 0.0799, 0.5435], ["O", 0.2636, 0.3691, 0.9406], ["O", 0.6359, 0.8256, 0.8471], ["Ga", 0.8607, 0.0514, 0.1035], ["Ga", 0.0978, 0.0501, 0.1654], ["O", 0.8258, 0.6913, 0.492], ["O", 0.0049, 0.0112, 0.0439], ["Ca", 0.5629, 0.8953, 0.6663], ["Ga", 0.422, 0.384, 0.6301], ["Ga", 0.437, 0.9361, 0.3786], ["O", 0.1155, 0.317, 0.5882], ["O", 0.7902, 0.3593, 0.6143], ["O", 0.9117, 0.3092, 0.3727], ["O", 0.8707, 0.1857, 0.8394], ["O", 0.2335, 0.0901, 0.1166]]}, "structure_after_r2scan": {"lattice_angstrom": [[12.194, -0.058, -0.344], [-0.058, 11.766, -0.137], [-0.344, -0.137, 11.961]], "sites_fractional": [["O", 0.3105, 0.6865, 0.4089], ["Ga", 0.1879, 0.6844, 0.9861], ["O", 0.0633, 0.5992, 0.95], ["Ga", 0.5315, 0.9158, 0.9214], ["Ga", 0.1742, 0.701, 0.47], ["Ca", 0.8943, 0.551, 0.8334], ["Ca", 0.8953, 0.1033, 0.3453], ["O", 0.9732, 0.6441, 0.6881], ["O", 0.7879, 0.841, 0.6455], ["O", 0.2447, 0.3252, 0.1679], ["Ca", 0.5784, 0.1456, 0.1653], ["Ca", 0.263, 0.9689, 0.9598], ["Ga", 0.451, 0.6669, 0.3591], ["Ga", 0.0073, 0.8543, 0.9978], ["O", 0.2903, 0.963, 0.3449], ["O", 0.69, 0.9333, 0.4291], ["Ca", 0.8312, 0.3743, 0.1953], ["O", 0.2302, 0.8594, 0.7947], ["Ca", 0.3913, 0.6188, 0.5878], ["Ga", 0.7967, 0.3174, 0.4595], ["O", 0.7749, 0.6016, 0.9683], ["Ca", 0.3072, 0.9326, 0.6461], ["Ca", 0.4486, 0.6931, 0.1047], ["Ga", 0.8356, 0.687, 0.6407], ["Ca", 0.2177, 0.7758, 0.2389], ["O", 0.9387, 0.8308, 0.8621], ["Ca", 0.0609, 0.8191, 0.723], ["Ga", 0.1869, 0.1899, 0.5123], ["O", 0.9235, 0.9066, 0.4502], ["O", 0.5103, 0.503, 0.7023], ["Ga", 0.2028, 0.4418, 0.5457], ["O", 0.7429, 0.5981, 0.7135], ["Ca", 0.9702, 0.2764, 0.9646], ["O", 0.4551, 0.5563, 0.249], ["O", 0.5454, 0.3013, 0.5584], ["O", 0.4366, 0.2235, 0.0755], ["O", 0.077, 0.7005, 0.3481], ["Ca", 0.3453, 0.1473, 0.2651], ["O", 0.686, 0.4181, 0.4039], ["O", 0.0783, 0.0774, 0.4618], ["O", 0.1562, 0.8301, 0.0327], ["O", 0.0866, 0.9258, 0.2649], ["Ca", 0.3907, 0.4745, 0.8583], ["Ca", 0.9739, 0.5501, 0.4058], ["Ca", 0.3192, 0.4203, 0.328], ["Ca", 0.9337, 0.5918, 0.0948], ["O", 0.5235, 0.56, 0.9819], ["Ga", 0.3461, 0.7653, 0.8291], ["O", 0.65, 0.0768, 0.6416], ["O", 0.5069, 0.0405, 0.2968], ["O", 0.4549, 0.9429, 0.5339], ["O", 0.1662, 0.8533, 0.5262], ["Ca", 0.2391, 0.2564, 0.7626], ["O", 0.5463, 0.6344, 0.4754], ["Ca", 0.6871, 0.5852, 0.3088], ["Ca", 0.8502, 0.9822, 0.7854], ["Ga", 0.157, 0.9532, 0.4065], ["O", 0.9972, 0.1474, 0.2051], ["O", 0.9284, 0.7804, 0.0989], ["O", 0.6497, 0.7158, 0.1432], ["O", 0.5718, 0.9902, 0.0536], ["O", 0.8103, 0.9805, 0.2131], ["O", 0.3552, 0.4333, 0.5094], ["Ca", 0.6019, 0.6389, 0.8187], ["Ca", 0.4649, 0.1257, 0.6157], ["O", 0.9948, 0.4032, 0.1089], ["O", 0.277, 0.1188, 0.6146], ["O", 0.6946, 0.1931, 0.4058], ["O", 0.275, 0.6339, 0.8706], ["O", 0.4307, 0.2704, 0.745], ["O", 0.8602, 0.118, 0.5385], ["Ga", 0.9755, 0.0143, 0.5559], ["O", 0.7902, 0.0088, 0.9641], ["O", 0.2772, 0.438, 0.7017], ["O", 0.4795, 0.2973, 0.2931], ["Ca", 0.1284, 0.5319, 0.7668], ["Ca", 0.6481, 0.5055, 0.5738], ["O", 0.409, 0.8267, 0.9636], ["O", 0.4653, 0.805, 0.2872], ["Ca", 0.764, 0.8139, 0.0012], ["O", 0.0051, 0.3888, 0.8196], ["O", 0.8141, 0.2083, 0.0754], ["O", 0.63, 0.2336, 0.8941], ["O", 0.8624, 0.5672, 0.2588], ["Ga", 0.2848, 0.2382, 0.0379], ["Ca", 0.4877, 0.4076, 0.1342], ["Ca", 0.6273, 0.9004, 0.2291], ["O", 0.2592, 0.6346, 0.1152], ["Ga", 0.7936, 0.8397, 0.4904], ["Ca", 0.679, 0.2577, 0.7185], ["Ca", 0.1674, 0.4619, 0.0621], ["Ca", 0.9353, 0.8118, 0.2804], ["O", 0.4406, 0.7493, 0.7186], ["O", 0.1824, 0.6039, 0.5873], ["O", 0.0108, 0.0024, 0.6995], ["Ga", 0.7493, 0.1583, 0.9363], ["Ca", 0.0856, 0.3076, 0.2784], ["O", 0.2715, 0.1449, 0.9073], ["O", 0.2358, 0.2326, 0.3814], ["Ca", 0.9488, 0.2672, 0.6806], ["O", 0.4709, 0.9951, 0.7958], ["O", 0.1394, 0.4566, 0.3999], ["Ga", 0.6623, 0.5763, 0.0601], ["Ga", 0.5765, 0.3036, 0.4091], ["O", 0.6668, 0.4543, 0.1518], ["Ca", 0.464, 0.163, 0.8956], ["Ga", 0.7104, 0.0724, 0.507], ["O", 0.2722, 0.3709, 0.9447], ["O", 0.6355, 0.8252, 0.8587], ["Ga", 0.8727, 0.0584, 0.1003], ["Ga", 0.1006, 0.0442, 0.164], ["O", 0.8116, 0.6815, 0.4787], ["O", 0.0073, 0.0106, 0.0358], ["Ca", 0.5818, 0.885, 0.6734], ["Ga", 0.4284, 0.3804, 0.638], ["Ga", 0.4381, 0.9342, 0.3816], ["O", 0.12, 0.3058, 0.5927], ["O", 0.7981, 0.3555, 0.6073], ["O", 0.9067, 0.3127, 0.3648], ["O", 0.846, 0.1904, 0.8224], ["O", 0.2326, 0.0864, 0.1186]]}, "run_times": ["r²SCAN and HSE06 on the channel in our DFT code, 2 runs (3 to 12 atoms): 8 to 30 s each on 16 vCPUs (AMD EPYC, Intel Xeon).", "melt, quench and vibrations of the glass with PET-MAD, 6 runs (121 atoms): 2,902 to 3,726 s each on 4 vCPUs (AMD EPYC).", "r²SCAN relaxation of the glass in our DFT code, 6 runs (121 atoms): 150 to 550 s each on 16 vCPUs (AMD EPYC, Intel Xeon).", "levels of the glass in our DFT code, once with HSE06 and twice with dielectric-dependent PBE0, 6 runs (121 atoms): 398 to 678 s each on 16 vCPUs (AMD EPYC, Intel Xeon).", "melt and quench of the film with PET-MAD, 16 runs (144 atoms): 1,840 to 4,546 s each on 4 vCPUs (AMD EPYC).", "relaxation of the sheet on the film with PET-MAD and D3, 16 runs (180 atoms): 439 to 1,030 s each on 4 vCPUs (AMD EPYC).", "r²SCAN+rVV10 relaxation of the stack in our DFT code, 16 runs (180 atoms): 79 to 200 s each on 16 vCPUs (AMD EPYC, Intel Xeon)."]}